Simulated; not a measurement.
{"series": "Loss of an alkene from X in NbX5, in the gas", "what_changes": "the ligand X", "about": "These values are gathered from the members' own records, and the series may have further members that aren't given here. A pair of members is compared in the methods that have both. The methods disagree on it if two put it in opposite orders, each by more than any stated margin, and it's otherwise too close to tell if one is within that margin. Signs are counted likewise. A percentage is null where the mean size is within the margin. Agreement between methods doesn't show that they're right.", "quantities": [{"quantity": "the reaction's enthalpy at 298 K, in kJ/mol", "methods_and_checks": ["Single points, in Gaussian bases, on PBE0-D3(BJ) structures, with shared vibrational and spin–orbit terms. CCSD(T) is in a triple-zeta basis, with MP2's correction to quadruple zeta. A member may never have been made. The check that follows covers only the members that are marked as within it. On 16 measured enthalpies of reductive elimination (of H2, CH4, SiH4 or a halogen, mostly from groups 13 and 14), ωB97M-V is off by a mean of 11 kJ/mol (3.7%), and passes the marks that were set beforehand."], "members": [{"member": "Nb(NEtMe)5 (X = NEtMe, ethylmethylamido)", "ωB97M-V": 71.8, "PBE0-D3(BJ)": 82.8, "r²SCAN-D4": 74.6, "ωB97M(2)": 76.0}, {"member": "Nb(NEt2)5 (X = NEt2, diethylamido)", "ωB97M-V": 74.2, "PBE0-D3(BJ)": 84.7, "r²SCAN-D4": 76.0, "ωB97M(2)": 78.7}, {"member": "Nb(OEt)5 (X = OEt, ethoxo)", "ωB97M-V": 61.7, "PBE0-D3(BJ)": 73.0, "r²SCAN-D4": 66.3, "ωB97M(2)": 64.2, "CCSD(T)": 59.5}, {"member": "Nb(OiPr)5 (X = OiPr, isopropoxo)", "ωB97M-V": 68.3, "PBE0-D3(BJ)": 74.4, "r²SCAN-D4": 68.8, "ωB97M(2)": 70.5}, {"member": "Nb(OtBu)5 (X = OtBu, tert-butoxo)", "ωB97M-V": 62.9, "PBE0-D3(BJ)": 65.0, "r²SCAN-D4": 58.1, "ωB97M(2)": 62.7}], "agreement": {"margin": 4.0, "all methods": {"on_each_member's_sign": {"agree": 5, "disagree": 0}, "on_each_pair's_order": {"agree": 6, "disagree": 0, "too_close_to_tell": 4}}, "PBE0-D3(BJ) against ωB97M-V": {"on_each_member's_sign": {"agree": 5, "disagree": 0}, "on_each_pair's_order": {"agree": 6, "disagree": 0, "too_close_to_tell": 4}, "mean_difference": 8.2, "mean_absolute_difference_as_percent_of_the_mean_size": 12.1, "mean_absolute_difference_in_changes_between_members_as_percent_of_their_mean_size": 68.7}, "r²SCAN-D4 against ωB97M-V": {"on_each_member's_sign": {"agree": 5, "disagree": 0}, "on_each_pair's_order": {"agree": 6, "disagree": 0, "too_close_to_tell": 4}, "mean_difference": 0.98, "mean_absolute_difference_as_percent_of_the_mean_size": 4.3, "mean_absolute_difference_in_changes_between_members_as_percent_of_their_mean_size": 62.2}, "ωB97M(2) against ωB97M-V": {"on_each_member's_sign": {"agree": 5, "disagree": 0}, "on_each_pair's_order": {"agree": 7, "disagree": 0, "too_close_to_tell": 3}, "mean_difference": 2.64, "mean_absolute_difference_as_percent_of_the_mean_size": 4.0, "mean_absolute_difference_in_changes_between_members_as_percent_of_their_mean_size": 33.6}}}, {"quantity": "the saddle point's enthalpy over the separate reactants at 298 K, in kJ/mol", "methods_and_checks": ["Single points, in Gaussian bases, on PBE0-D3(BJ) structures, with shared vibrational and spin–orbit terms. CCSD(T) is in a triple-zeta basis, with MP2's correction to quadruple zeta. A member may never have been made. The check that follows covers only the members that are marked as within it. A check on 9 measured activation energies (of β-hydride elimination from alkyls of B, Al and Ga, and of the decay of SiH4, Si2H6 and GeH4) missed its marks, as only 5 gave a saddle in PBE0. With ωB97M-V added for such saddles, 9 of the same cases give one, and ωB97M-V is off by a mean of 10 kJ/mol (6.3%), and most on Si2H6, whose saddle lies under its products. Its changes between like molecules are 83% off, and too few are clear for a verdict."], "members": [{"member": "Nb(NEtMe)5 (X = NEtMe, ethylmethylamido)", "ωB97M-V": 293.7, "PBE0-D3(BJ)": 282.2, "r²SCAN-D4": 274.6, "ωB97M(2)": 290.7}, {"member": "Nb(NEt2)5 (X = NEt2, diethylamido)", "ωB97M-V": 270.3, "PBE0-D3(BJ)": 261.6, "r²SCAN-D4": 255.7, "ωB97M(2)": 269.9}, {"member": "Nb(OEt)5 (X = OEt, ethoxo)", "ωB97M-V": 258.0, "PBE0-D3(BJ)": 257.6, "r²SCAN-D4": 243.3, "ωB97M(2)": 254.9, "CCSD(T)": 259.1}, {"member": "Nb(OiPr)5 (X = OiPr, isopropoxo)", "ωB97M-V": 222.3, "PBE0-D3(BJ)": 223.5, "r²SCAN-D4": 209.6, "ωB97M(2)": 223.0}, {"member": "Nb(OtBu)5 (X = OtBu, tert-butoxo)", "note": "PBE0-D3(BJ) gave no saddle here that could be followed down to both sides, so for this barrier the structures and vibrations of the saddle and the reactants are ωB97M-V's.", "ωB97M-V": 197.3, "PBE0-D3(BJ)": 200.2, "r²SCAN-D4": 185.0, "ωB97M(2)": 200.5}], "agreement": {"margin": 4.0, "all methods": {"on_each_member's_sign": {"agree": 5, "disagree": 0}, "on_each_pair's_order": {"agree": 9, "disagree": 0, "too_close_to_tell": 1}}, "PBE0-D3(BJ) against ωB97M-V": {"on_each_member's_sign": {"agree": 5, "disagree": 0}, "on_each_pair's_order": {"agree": 9, "disagree": 0, "too_close_to_tell": 1}, "mean_difference": -3.3, "mean_absolute_difference_as_percent_of_the_mean_size": 2.0, "mean_absolute_difference_in_changes_between_members_as_percent_of_their_mean_size": 16.1}, "r²SCAN-D4 against ωB97M-V": {"on_each_member's_sign": {"agree": 5, "disagree": 0}, "on_each_pair's_order": {"agree": 10, "disagree": 0}, "mean_difference": -14.7, "mean_absolute_difference_as_percent_of_the_mean_size": 5.9, "mean_absolute_difference_in_changes_between_members_as_percent_of_their_mean_size": 6.5}, "ωB97M(2) against ωB97M-V": {"on_each_member's_sign": {"agree": 5, "disagree": 0}, "on_each_pair's_order": {"agree": 10, "disagree": 0}, "mean_difference": -0.52, "mean_absolute_difference_as_percent_of_the_mean_size": 0.8, "mean_absolute_difference_in_changes_between_members_as_percent_of_their_mean_size": 6.8}}}]}